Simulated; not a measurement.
{"formula": "ZnGeAs2", "space_group": "I-42d", "property": "sound speeds, the Debye temperature, and rough estimates of the thermal conductivity", "method": {"name": "Christoffel's equation for sound, starting from the crystal as relaxed in SCAN", "program": "VASP 6.6.1", "run_in": "SCAN", "by_quantity": ["Debye temperature, longitudinal speed of sound, transverse speed of sound: SCAN, from the elastic constants"], "in_general": "The elastic constants, from strained cells in the ground state's own method, give the speeds and the Debye temperature. Cahill's model gives the conductivity of a glass, and Slack's formula a rough one for the crystal, with no scattering calculated and the anharmonicity guessed from Poisson's ratio. In our test on 51 measured crystals, with r²SCAN's elastic constants, Slack's was typically off by a factor of 2.6, either way. The ground state's own program gives the stresses. Our own scripts fit the elastic constants to them, and apply the published formulas."}, "values": {"longitudinal_sound_speed_of_a_polycrystal_in_km/s": 4.9, "shear_sound_speed_of_a_polycrystal_in_km/s": 2.86, "Debye_mean_of_the_sound_speeds_in_km/s": 3.15, "highest_sound_speed_in_any_direction_in_km/s": 5.2, "lowest_sound_speed_in_any_direction_in_km/s": 2.37, "acoustic_impedance_of_a_polycrystal_in_MRayl": 26.2, "Debye_temperature_from_the_elastic_constants_in_K": 332, "least_lattice_thermal_conductivity_at_300_K_by_Cahill's_model_in_W/(m_K)": 0.69, "lattice_thermal_conductivity_at_300_K_by_Slack's_formula_in_W/(m_K)": 9.3}, "structure": {"cell": {"a": 5.658, "c": 11.187}, "sites": [["Zn", "4a", 0, 0, 0], ["Ge", "4b", 0, 0, 0.5], ["As", "8d", 0.2493, 0.25, 0.125]], "relaxed_in": "SCAN", "starting_structure": "a measured one from the Crystallography Open Database"}, "notes_on_the_results": {"notes": ["Sound, from the elastic constants by VASP's SCAN: in a polycrystal 4.90 km/s lengthwise and 2.86 in shear, from a bulk modulus of 70.0 GPa, a shear modulus of 43.6 GPa and a density of 5.34 g/cm³. Its acoustic impedance is 26.2 MRayl.", "The three waves' speeds in km/s are 4.55, 3.25 and 3.21 along a; 4.53, 3.25 and 3.25 along c. Over all directions they range from 2.37 to 5.20.", "Debye temperature: 332 K, from a mean speed of 3.15 km/s, which is over the single crystal's directions and weights the slowest waves most.", "Cahill's model gives 0.69 W/(m K) at 300 K for the conductivity that its lattice would have as a glass, which is roughly the least that it could have.", "Slack's formula gives 9.3 W/(m K) at 300 K, for 8 atoms in the primitive cell and a Grüneisen parameter of 1.46, which is only guessed from Poisson's ratio, 0.24. No scattering of phonons was calculated."]}, "run_times": {"this_calculation": ["The learned potential PET-OMat, finite-difference Hessian to precondition DFT's relaxation, 4 runs (8 atoms): 9 to 11 s each on 4 vCPUs (AMD EPYC), summing to 42 s.", "VASP, SCAN relaxation in a fixed cell for the elastic constants, 4 runs (8 atoms, 12×12×12 k-mesh): from 19 min (2 steps) to 93 min (6 steps) on 32 vCPUs, summing to 2.8 h.", "Together these used 91 vCPU-hours."]}}